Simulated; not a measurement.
{"material": "amorphous SiO₂/largely crystalline HfO₂ with an oxide layer of 50% Al and 50% Ca, at 3.6×10¹⁴ cations/cm²", "family": "thinner and thicker dipole layers between amorphous silica and largely crystalline hafnia", "design": {"dopant": "Al", "codopant": "Ca", "share": 50, "cations": 4}, "added_cations_1e14_per_cm2": {"Al": 1.81, "Ca": 1.81}, "method": "Learned potentials made this structure. NEP89 quenched the two films, and PET-MAD relaxed them, and then, with every mass set to 25 u, melted the middle of the stack at 5000 K, held it at 3200 K for 4.5 ps, cooled it to 1400 K in 9 ps and then to 100 K, and relaxed it. r²SCAN at 500 eV (PAW, Γ point, dipole correction) then relaxed it for up to 12 steps, towards 0.12 eV/Å. Atoms tagged 0 stayed where the potentials put them, and those tagged 2 moved as one body. The undoped stacks' and crystalline oxides' values were calculated beforehand in the DFT code, with the same PAW files. A threshold shift is the vacuum step of a blank, which is the same stack with a layer of HfO₂, less this stack's. The blank's layer has as many cations as this one. What HSE06 adds to the blank is taken from a blank with eight. No cell was tested for whether bonds still join the silica to the hafnia.", "check_against_measurements": "At this dose the method failed its check. With La, Al and Y, mean shifts from the blank were 0.165 V off, where predicting no shift gives 0.166, though the three came out in the measured order. From the stack with no layer, which wasn't the check's zero, they were 0.05 V off. The measured values were interpolated or scaled from other doses, and the other elements and quantities are unchecked at this one. Measured with Al alone, in other stacks: +40 mV for each 10¹⁴/cm² (Suarez-Segovia et al., IEEE Electron Device Letters), and +0.12 V for 0.56 nm of its oxide (Zheng et al., IEEE Transactions on Electron Devices, 2022). No measured shift was compared for Ca.", "limits": "There is no silicon channel, gate metal or fixed charge, and the layer was put at the interface by hand. The potentials have no explicit long-range electrostatics. PET-MAD's energies favour large dipoles more than r²SCAN's do, so it probably exaggerates differences between layers. The slab's free faces can set its gap. The melt's height is fixed by an assumed volume for each oxide, which the added thickness mostly repeats.", "note": "This is one small glass. Its step scatters from glass to glass by 0.6 to 1.2 V, depending on the layer, so only the mean of many is a prediction. A state's shares are as the DFT code divides it among the atoms, and another division would give other shares.", "zero_of_the_shifts": "The blank only adds HfO₂ to HfO₂, which should shift nothing, yet its vacuum step lies 0.21 ± 0.05 V from that of the stack with no layer, for an unknown cause. So the zero of these shifts is unsure by about that much, and those from the blank were mostly more negative than the measured ones.", "threshold_shift_of_all_cells_V": {"mean": -0.305, "standard_error": 0.076, "cells": 128, "mean_from_the_stack_with_no_layer": -0.091}, "r2SCAN": {"vacuum_step_hafnia_less_silica_eV": -2.096, "slab_gap_eV": 4.067, "highest_filled_state_shares": {"O": 0.94, "Si": 0.04, "Hf": 0.0, "Al": 0.0, "Ca": 0.02}, "lowest_empty_state_shares": {"O": 0.39, "Si": 0.0, "Hf": 0.61, "Al": 0.0, "Ca": 0.0}, "threshold_shift_V": 0.141, "largest_force_left_eV_per_angstrom": 0.072, "dopants": {"Al": {"effective_coordination_number": 3.92, "oxygen_bond_angstrom": 1.761, "share_of_its_oxygens_on_Si": 0.88, "share_of_its_oxygens_on_Hf": 0.25}, "Ca": {"effective_coordination_number": 3.94, "oxygen_bond_angstrom": 2.264, "share_of_its_oxygens_on_Si": 0.4, "share_of_its_oxygens_on_Hf": 0.6}}, "Si_O_Si_bridges": 41, "oxygens_on_one_Si": 14, "O_O_bonds": 0}, "structure_from_the_learned_potentials": {"cell_angstrom": [10.5, 10.5, 28.0], "elements": "O O O O O Si O Si O O O O Si O Si O Si O Si O O O O Si O Si Si Si O Si O O O Si O Si Si O Si Si O O Si O O Si O Si O O O O O O O Si Si O O O O Si O O O O O O Si O O Si O O O O Hf O Hf Hf Hf Hf O O O O O O O Hf O O O O O O Hf O Hf Hf O O O O O O Hf O O O O Hf O Hf O O O Hf O Hf O O O O Hf O O O O O Hf Hf Hf O O Hf Hf O O Hf O Hf Hf Hf Al Al O O O O Ca O Ca", "tags": "111010001010100110011111111010010001111111010010001100111010000001000010112111222221212221211121221211112122112121212222221122122212111112112112111111111", "positions_angstrom": [[4.962, 1.173, 10.678], [2.404, 7.672, 10.088], [6.627, 4.282, 11.043], [7.817, 4.798, 8.247], [0.789, 2.998, 12.837], [1.522, 1.25, 6.496], [5.402, 3.393, 7.99], [4.64, 0.647, 6.628], [8.862, 7.072, 15.139], [2.52, 8.545, 5.676], [4.184, 4.496, 10.082], [1.077, 5.396, 6.977], [4.83, 10.477, 9.607], [9.558, 6.74, 8.208], [8.636, 4.002, 7.091], [9.204, 1.199, 9.521], [2.558, 8.025, 11.671], [3.071, 0.876, 6.382], [10.462, 2.067, 8.85], [6.552, 8.57, 12.306], [2.542, 6.607, 12.479], [7.674, 6.949, 9.924], [4.773, 0.381, 13.1], [7.931, 1.995, 13.402], [10.429, 0.726, 11.792], [9.28, 5.937, 14.069], [5.093, 9.282, 12.877], [1.106, 8.886, 6.394], [6.6, 2.176, 14.329], [4.436, 5.568, 5.995], [0.708, 10.421, 5.934], [0.749, 2.604, 10.187], [4.964, 9.688, 5.994], [10.241, 6.297, 6.789], [1.336, 2.779, 5.891], [1.649, 6.399, 13.794], [5.049, 4.358, 11.462], [1.441, 8.966, 12.251], [4.161, 1.513, 12.024], [9.002, 0.516, 10.99], [5.036, 5.649, 12.433], [9.127, 4.953, 10.51], [2.011, 4.146, 6.523], [7.854, 0.985, 12.089], [1.316, 8.785, 8.02], [4.153, 4.334, 8.475], [2.561, 1.382, 11.852], [5.995, 3.208, 6.466], [0.04, 7.7, 6.011], [4.352, 5.691, 7.616], [9.608, 4.504, 14.652], [0.054, 6.602, 13.27], [7.597, 3.036, 6.36], [9.241, 5.176, 6.122], [3.226, 10.099, 9.635], [1.047, 1.966, 11.675], [8.067, 4.584, 11.691], [9.753, 3.099, 7.832], [8.027, 5.855, 12.886], [5.626, 4.54, 5.601], [3.855, 8.33, 7.915], [4.02, 8.399, 6.286], [4.667, 7.1, 5.549], [5.421, 1.825, 5.862], [1.115, 1.322, 8.041], [5.963, 9.376, 9.795], [2.792, 3.655, 7.876], [5.012, 0.698, 8.212], [2.661, 8.774, 8.938], [3.067, 4.83, 5.481], [4.562, 3.062, 12.322], [8.626, 5.834, 9.177], [1.905, 7.453, 15.008], [5.487, 5.509, 18.847], [2.225, 1.964, 22.517], [0.782, 2.517, 15.738], [4.177, 9.616, 18.329], [6.047, 8.625, 17.773], [7.474, 8.362, 22.09], [2.223, 5.776, 20.995], [0.474, 8.363, 22.093], [0.475, 3.112, 22.092], [7.475, 6.889, 20.702], [9.274, 0.425, 18.866], [0.474, 9.614, 20.508], [9.444, 3.044, 17.7], [0.475, 1.64, 20.703], [5.725, 7.217, 22.516], [0.475, 4.364, 20.51], [6.094, 6.79, 13.571], [9.222, 9.656, 22.464], [0.815, 7.836, 17.715], [2.214, 5.441, 18.84], [7.488, 6.159, 17.348], [9.223, 1.964, 22.516], [9.449, 5.557, 18.891], [3.975, 8.362, 22.094], [7.473, 1.639, 20.702], [5.416, 1.794, 15.936], [5.724, 5.776, 20.994], [8.43, 3.34, 12.619], [2.251, 0.035, 18.675], [5.927, 6.093, 15.314], [3.851, 5.397, 16.797], [2.224, 7.215, 22.519], [4.117, 0.311, 16.732], [5.723, 0.526, 20.992], [9.224, 7.215, 22.518], [5.701, 0.379, 18.945], [8.938, 8.658, 17.841], [3.972, 4.362, 20.511], [0.338, 9.609, 18.389], [7.474, 9.613, 20.507], [2.192, 6.618, 16.788], [3.972, 9.612, 20.509], [5.082, 8.428, 14.244], [2.222, 9.657, 22.467], [2.223, 0.527, 20.993], [0.474, 6.89, 20.703], [9.224, 0.527, 20.991], [5.724, 1.966, 22.517], [5.723, 4.408, 22.469], [1.85, 4.97, 14.484], [3.65, 7.855, 17.555], [7.474, 3.111, 22.093], [3.974, 1.64, 20.704], [5.462, 3.054, 17.473], [3.974, 6.888, 20.706], [7.472, 4.363, 20.509], [2.221, 4.406, 22.47], [5.554, 6.712, 17.151], [9.224, 5.776, 20.994], [7.447, 10.018, 18.307], [0.489, 0.237, 16.704], [7.484, 0.857, 16.779], [2.298, 1.504, 16.702], [3.943, 4.195, 18.354], [9.224, 4.405, 22.466], [9.067, 1.446, 14.438], [9.461, 1.539, 16.389], [5.724, 9.657, 22.466], [0.461, 4.237, 18.382], [9.318, 6.808, 17.18], [3.974, 3.111, 22.094], [7.23, 8.509, 10.573], [0.678, 3.679, 14.405], [4.037, 8.69, 11.826], [2.246, 2.904, 18.117], [8.742, 9.419, 10.894], [0.448, 5.47, 16.821], [7.454, 4.109, 18.291], [3.6, 2.372, 15.488], [10.045, 9.043, 12.939]]}, "structure_after_r2SCAN": {"cell_angstrom": [10.5, 10.5, 28.0], "elements": "O O O O O Si O Si O O O O Si O Si O Si O Si O O O O Si O Si Si Si O Si O O O Si O Si Si O Si Si O O Si O O Si O Si O O O O O O O Si Si O O O O Si O O O O O O Si O O Si O O O O Hf O Hf Hf Hf Hf O O O O O O O Hf O O O O O O Hf O Hf Hf O O O O O O Hf O O O O Hf O Hf O O O Hf O Hf O O O O Hf O O O O O Hf Hf Hf O O Hf Hf O O Hf O Hf Hf Hf Al Al O O O O Ca O Ca", "tags": "111010001010100110011111111010010001111111010010001100111010000001000010112111222221212221211121221211112122112121212222221122122212111112112112111111111", "positions_angstrom": [[5.049, 1.07, 10.718], [2.404, 7.689, 10.097], [6.679, 4.138, 10.986], [7.817, 4.798, 8.247], [0.864, 2.91, 12.819], [1.522, 1.25, 6.496], [5.402, 3.393, 7.99], [4.64, 0.647, 6.628], [8.977, 7.008, 14.925], [2.52, 8.545, 5.676], [4.196, 4.459, 10.079], [1.077, 5.396, 6.977], [4.87, 10.433, 9.588], [9.558, 6.74, 8.208], [8.636, 4.002, 7.091], [9.229, 1.154, 9.475], [2.648, 8.017, 11.67], [3.071, 0.876, 6.382], [10.462, 2.067, 8.85], [6.638, 8.59, 12.267], [2.682, 6.562, 12.408], [7.67, 6.901, 9.959], [4.831, 0.343, 13.149], [8.059, 1.896, 13.277], [10.517, 0.634, 11.707], [9.375, 5.836, 13.886], [5.176, 9.244, 12.871], [1.106, 8.886, 6.394], [6.736, 2.112, 14.186], [4.436, 5.568, 5.995], [0.708, 10.421, 5.934], [0.76, 2.588, 10.186], [4.964, 9.688, 5.994], [10.241, 6.297, 6.789], [1.336, 2.779, 5.891], [1.73, 6.318, 13.665], [5.108, 4.287, 11.416], [1.558, 8.915, 12.355], [4.218, 1.461, 12.028], [9.087, 0.422, 10.915], [5.138, 5.622, 12.317], [9.186, 4.9, 10.436], [2.011, 4.146, 6.523], [7.925, 0.88, 11.99], [1.316, 8.785, 8.02], [4.153, 4.334, 8.475], [2.625, 1.319, 11.82], [5.995, 3.208, 6.466], [0.04, 7.7, 6.011], [4.352, 5.691, 7.616], [9.686, 4.43, 14.54], [0.159, 6.45, 13.075], [7.597, 3.036, 6.36], [9.241, 5.176, 6.122], [3.256, 10.085, 9.637], [1.108, 1.902, 11.637], [8.131, 4.463, 11.586], [9.753, 3.099, 7.832], [8.102, 5.738, 12.76], [5.626, 4.54, 5.601], [3.855, 8.33, 7.915], [4.02, 8.399, 6.286], [4.667, 7.1, 5.549], [5.421, 1.825, 5.862], [1.115, 1.322, 8.041], [6.017, 9.335, 9.725], [2.792, 3.655, 7.876], [5.012, 0.698, 8.212], [2.661, 8.774, 8.938], [3.067, 4.83, 5.481], [4.604, 3.016, 12.302], [8.626, 5.834, 9.177], [1.916, 7.36, 14.895], [5.611, 5.254, 18.612], [2.352, 1.687, 22.266], [0.857, 2.399, 15.674], [4.295, 9.375, 18.071], [6.157, 8.376, 17.544], [7.602, 8.084, 21.839], [2.35, 5.498, 20.744], [0.601, 8.085, 21.841], [0.602, 2.834, 21.841], [7.602, 6.611, 20.451], [9.398, 0.18, 18.595], [0.601, 9.336, 20.256], [9.514, 2.788, 17.548], [0.602, 1.363, 20.451], [5.852, 6.939, 22.265], [0.602, 4.086, 20.258], [6.217, 6.733, 13.438], [9.349, 9.378, 22.212], [0.927, 7.555, 17.543], [2.336, 5.191, 18.595], [7.613, 5.926, 17.114], [9.35, 1.687, 22.265], [9.573, 5.298, 18.652], [4.102, 8.084, 21.842], [7.6, 1.362, 20.451], [5.479, 1.588, 15.685], [5.85, 5.498, 20.743], [8.577, 3.226, 12.485], [2.365, -0.213, 18.432], [6.052, 5.905, 15.103], [3.977, 5.146, 16.564], [2.351, 6.938, 22.267], [4.217, 0.095, 16.497], [5.85, 0.249, 20.74], [9.351, 6.937, 22.266], [5.821, 0.12, 18.703], [9.065, 8.409, 17.614], [4.099, 4.084, 20.26], [0.464, 9.347, 18.134], [7.601, 9.335, 20.255], [2.307, 6.359, 16.578], [4.099, 9.334, 20.258], [5.189, 8.345, 14.208], [2.349, 9.379, 22.215], [2.35, 0.249, 20.742], [0.601, 6.612, 20.452], [9.351, 0.249, 20.74], [5.851, 1.688, 22.266], [5.85, 4.13, 22.217], [1.964, 4.899, 14.39], [3.773, 7.604, 17.326], [7.601, 2.834, 21.841], [4.101, 1.362, 20.452], [5.572, 2.802, 17.247], [4.101, 6.61, 20.455], [7.599, 4.085, 20.258], [2.348, 4.129, 22.218], [5.664, 6.474, 16.943], [9.351, 5.498, 20.742], [7.557, 9.757, 18.057], [0.606, -0.016, 16.441], [7.584, 0.583, 16.536], [2.39, 1.265, 16.496], [4.057, 3.94, 18.114], [9.35, 4.127, 22.214], [9.183, 1.297, 14.296], [9.555, 1.289, 16.253], [5.852, 9.38, 22.214], [0.582, 3.958, 18.142], [9.441, 6.562, 16.96], [4.101, 2.833, 21.842], [7.279, 8.496, 10.532], [0.769, 3.605, 14.376], [4.128, 8.69, 11.794], [2.383, 2.638, 17.943], [8.842, 9.326, 10.82], [0.568, 5.202, 16.61], [7.558, 3.872, 18.043], [3.658, 2.193, 15.296], [10.12, 8.979, 12.928]]}, "run_times": ["melt and quench of 2 cells with the learned potential PET-MAD, 64 runs (153 atoms): 3,004 to 7,152 s each on 4 vCPUs (AMD EPYC).", "r²SCAN relaxation, 128 runs (153 atoms): 80 to 699 s each on 16 vCPUs (AMD EPYC, Intel Xeon).", "HSE06 single point, 4 runs (153 atoms): 375 to 753 s each on 16 vCPUs (AMD EPYC, Intel Xeon)."]}